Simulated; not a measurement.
{"formula": "InGa2As3", "space_group": "Cc", "property": "point defect", "of": {"defect": "Ga vacancy", "site": ["Ga", "4a", 0.4992, 0.246, -0.0006]}, "method": {"name": "HSE06 supercell at one k-point, with the atoms held where r²SCAN+rVV10 left them after a search in PBEsol, and corrected for its size", "program": "VASP 6.6.1, with our DFT code for the band gap and the permittivities, and pydefect 0.10.1 for the correction", "known_error": "This sort of defect wasn't checked systematically, but donors' levels deeper than 0.1 eV were 0.3 eV from measured ones on average, and anion vacancies' 0.5 eV."}, "notes": ["Charges from +1 to −3 were calculated, in a supercell of 48 atoms whose images lie 10.8 Å apart. There, at one mean-value k-point, away from Γ, VASP relaxed 27 defect structures with PBEsol, and then, with r²SCAN+rVV10, the best at each charge that the defect held. A relaxation stops, often at its first step in the second functional, once it is predicted to gain under 4 meV more in the first or 8 meV in the second, and that gain is counted. One that runs out of steps may have up to 50 meV left. The size correction (after Kumagai and Oba) uses a static permittivity of 14.3 to 14.4 by axis. Of two sites it is on the one that is lowest at a charge of −3, by 0.04 eV in PBEsol. Its other charges were started only there, and on another site its levels may differ."], "caution": "Some of these results are doubtful; see the notes after them.", "values": {"host_band_gap_eV": 1.01, "stable_charges": [1, -3], "transition_levels": [{"charges": "+1/-3", "above_valence_band_eV": 0.73, "below_conduction_band_eV": 0.28}]}, "structure": {"cell": {"a": 7.085, "b": 12.295, "c": 7.073, "beta": 109.27}, "sites": [["In", "4a", 0, 0.086, 0], ["Ga", "4a", 0.0003, 0.417, -0.0001], ["Ga", "4a", 0.4992, 0.246, -0.0006], ["As", "4a", 0.364, 0.4071, 0.1102], ["As", "4a", 0.3675, 0.2399, 0.6302], ["As", "4a", 0.3918, 0.0817, 0.1321]], "relaxed_in": "r²SCAN+rVV10", "starting_structure": "a calculated one from the Alexandria database"}, "ground_state": {"method": "r²SCAN+rVV10", "program": "our DFT code", "energy_above_hull_meV_per_atom": 11, "magnetic_order": "none"}, "notes_on_the_results": {"notes": ["VASP then ran HSE06 on four of the defect's structures and on the perfect cell, with the atoms held. Those are the states that were stable in r²SCAN or might become so, and the hybrid hasn't tested any other charge. The valence-band top is the perfect cell's highest level, moved by r²SCAN's step from its k-point to the true top, and the gap of 1.0 eV is HSE06's by our DFT code.", "As the Fermi level rises through the gap, the defect's charge goes from +1 to −3. (+1/−3) lies 0.73 eV above the valence-band top and 0.28 eV below the conduction-band bottom. It takes more than one electron at once (negative U), and there the charge 0 lies 0.20 eV higher, −1 lies 0.43 eV higher and −2 lies 0.56 eV higher by a hydrogen-like estimate.", "Counting from the valence-band top, the study from r²SCAN+rVV10's energies, in the same gap, has (+1/−3) at 0.60 eV.", "At a charge of −3, its 4 nearest As (at first 2.44 to 2.47 Å away) move by 0.2 to 0.4 Å inwards. At a charge of +1, one As atom nearby moves 2.2 Å, into the empty site, and then has 3 As at 2.50 to 2.53 Å.", "At a charge of −1 or above, the vacancy's holes can bond the anions around it in many ways. So further starting structures brought those anions together, or moved one towards the empty site. The most promising new structures, if any, were also relaxed in r²SCAN+rVV10, and count where it finds them clearly lower. A still lower one isn't ruled out. That near the conduction-band bottom, and at so high a charge, (+1/−3) may not lie in the gap at all, given the error of the correction for the cell's size.", "At a charge of +1 it has in effect become As on Ga's site beside a vacancy of As. No barrier to that change was calculated, so a plain vacancy may persist, with other levels. Only the nearest neighbours are listed, so longer bonds may be left out.", "The remaining notes are on the crystal's structure and ground state.", "At its size, the gap in r²SCAN+rVV10 is typically 20 to 40% too narrow, by our tests, and can be under half the real one."]}, "run_times": {"this_property": ["Our DFT code, r²SCAN single point, 2 runs (12 atoms): 11 s (36 k-points) and 29 s (135 k-points) on 4 vCPUs (AMD EPYC).", "Our DFT code, r²SCAN single point with band energies (12 atoms, 100 k-points, bands at 150 k-points): 32 s on 16 vCPUs (AMD EPYC).", "Our DFT code, r²SCAN single point with band energies, 2 runs (12 atoms): 19 s (4×4×4 k-mesh, bands at 4 k-points) and 25 s (100 k-points, bands at 5 k-points) on 4 vCPUs (AMD EPYC).", "Our DFT code, HSE06 single point with band energies (12 atoms, 4×4×4 k-mesh, bands at 2 k-points): 3.1 min on 16 vCPUs (AMD EPYC).", "Our DFT code, r²SCAN DFPT Γ-point phonons, permittivity and Born charges with their ground state (12 atoms, 135 k-points, further k-points of its own for the field's response): 3.8 min on 16 vCPUs (AMD EPYC).", "pydefect, finite-size charge corrections, 31 runs: 1 to 3 s each on 4 vCPUs, summing to 65 s.", "Its runs, timed or not, include those on the perfect crystal, and the semilocal search for the defect's structures."]}}